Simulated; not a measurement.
{"formula": "KPtPaTe3", "space_group": "Cmcm", "property": "electric field gradients and quadrupole couplings", "method": {"name": "r²SCAN+rVV10", "program": "dft", "known_error": "In our tests on 74 crystals, 83 quadrupole couplings of various elements lay typically 10% from the measured ones, and within 25% four times in five, though small ones can be far off."}, "notes": ["The gradients are for atoms at rest. Vzz is the tensor's principal value of largest size. A coupling is the size of eQVzz/h, for the isotope's tabulated quadrupole moment Q (Stone, IAEA, INDC(NDS)-0833, 2021). A site's number counts its element's sites in the structure's order.", "Spin–orbit coupling is left out, which can move the gradients at and beside Pt, Pa and Te. In our tests it moved some heavy elements' by next to nothing, and Bi's in Bi₂Se₃ by over half.", "The remaining notes are on the crystal's structure and ground state.", "Few compounds of Pa have been made, so a missing competing phase is likelier than usual.", "The ground state's two gaps alone don't show whether spin–orbit coupling has inverted the bands.", "Without spin–orbit coupling, a narrow gap in r²SCAN+rVV10 of a compound of Sb, Te, Hg or Tl can be too wide as well as too narrow.", "With spin–orbit coupling a gap in r²SCAN+rVV10 is usually too narrow, unless the bands are inverted, so it needn't be nearer the real one than the gap without."], "caution": "Some of these results are doubtful; see the notes after them.", "values": {"sites": {"K": {"Vzz_1e21_V_per_m2": 0.175, "asymmetry": 0.38, "Vzz_axis": "along c", "isotope": "39K", "quadrupole_coupling_size_MHz": 0.255, "highest_NQR_line_MHz": 0.131}, "Pt": {"Vzz_1e21_V_per_m2": null}, "Pa": {"Vzz_1e21_V_per_m2": null}, "Te1": {"Vzz_1e21_V_per_m2": 21.9, "asymmetry": 0.74}, "Te2": {"Vzz_1e21_V_per_m2": 23.6, "asymmetry": 0.15}}}, "structure": {"cell": {"a": 4.232, "b": 15.841, "c": 10.871}, "sites": [["K", "4c", 0, 0.2469, 0.25], ["Pt", "4c", 0, 0.5254, 0.25], ["Pa", "4a", 0, 0, 0], ["Te", "4c", 0, 0.9219, 0.25], ["Te", "8f", 0, 0.3671, 0.5593]], "relaxed_in": "r²SCAN+rVV10", "starting_structure": "a calculated one from the Alexandria database"}, "ground_state": {"method": "r²SCAN+rVV10", "program": "dft", "energy_above_hull_meV_per_atom": 35, "magnetic_order": "none"}, "notes_on_the_results": {"notes": ["In 10²¹ V/m², Vzz comes out as −4.95 (asymmetry 0.78) at Pt. That isn't given as a value, since it's what is left of large parts that cancel, on which our codes have disagreed.", "In 10²¹ V/m², Vzz comes out as +12.1 (asymmetry 0.95) at Pa. That isn't given as a value, since the f shell may be partly filled, and this calculation can't be relied on for which of its orbitals are filled.", "Where the asymmetry is near 1, Vzz's sign and axis say little."]}, "run_times": {"this_property": ["r²SCAN+rVV10 single point with electric field gradients (12 atoms, 120 k-points): 79 s on 4 vCPUs (Intel Xeon)."]}}